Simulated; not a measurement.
{"formula": "Ba2InBi4", "space_group": "I4/mmm", "property": "electric field gradients and quadrupole couplings", "method": {"name": "r²SCAN+rVV10", "program": "dft", "known_error": "In our tests on 74 crystals, 83 quadrupole couplings of various elements lay typically 10% from the measured ones, and within 25% four times in five, though small ones can be far off."}, "notes": ["The gradients are for atoms at rest. Vzz is the tensor's principal value of largest size. A coupling is the size of eQVzz/h, for the isotope's tabulated quadrupole moment Q (Stone, IAEA, INDC(NDS)-0833, 2021, and for Bi arXiv:2503.19488). The gradients are calculated with harder PAW data than usual, which can change the gradients at elements other than Bi by about a tenth.", "Spin–orbit coupling is left out, which can move the gradients at and beside In and Bi. In our tests it moved some heavy elements' by next to nothing, and Bi's in Bi₂Se₃ by over half."], "caution": "Some of these results are doubtful; see the notes after them.", "values": {"sites": {"Ba": {"Vzz_1e21_V_per_m2": 3.62, "asymmetry": 0.93, "isotope": "137Ba", "quadrupole_coupling_size_MHz": 20.6, "highest_NQR_line_MHz": 11.7}, "In": {"Vzz_1e21_V_per_m2": 4.32, "asymmetry": 0.0, "isotope": "115In", "quadrupole_coupling_size_MHz": 80.6, "highest_NQR_line_MHz": 13.4}, "Bi": {"Vzz_1e21_V_per_m2": -81.5, "asymmetry": 0.51, "Vzz_axis": "at 87° to its shortest bond (to Bi)", "isotope": "209Bi", "quadrupole_coupling_size_MHz": 832, "highest_NQR_line_MHz": 136}}}, "structure": {"cell": {"a": 6.886, "c": 10.743}, "sites": [["Ba", "4c", 0, 0.5, 0], ["In", "2a", 0, 0, 0], ["Bi", "8f", 0.25, 0.25, 0.25]], "relaxed_in": "r²SCAN+rVV10", "starting_structure": "a calculated one from the Alexandria database"}, "ground_state": {"method": "r²SCAN+rVV10", "program": "dft", "energy_above_hull_meV_per_atom": 105, "magnetic_order": "none"}, "notes_on_the_results": {"notes": ["By Löwdin's projections, Bi's p orbital along the axis of Vzz holds 1.31 electrons, and the two across it 0.99 each on average. These counts move charge from anions to cations, so they compare only between sites with like neighbours, and to about 0.03 electron. In our tests such counts followed large changes of a gradient, but not always those of about 10%.", "At Ba and In, a coarser mesh of k-points may change the gradient by up to a quarter, or by 0.04 × 10²¹ V/m² where it is small.", "Where the asymmetry is near 1, Vzz's sign and axis say little."]}, "run_times": {"this_property": ["r²SCAN+rVV10 single point with electric field gradients, 2 runs (7 atoms, 800 eV cutoff): 26 s (800 k-points) and 35 s (1,600 k-points) on 16 vCPUs (AMD EPYC).", "r²SCAN+rVV10 single point (7 atoms, 7×7×7 k-mesh): 24 s on 4 vCPUs (Intel Xeon).", "Together these used 18 vCPU-minutes."]}}